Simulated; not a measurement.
{"formula": "B6P", "space_group": "R-3m", "property": "formation and cohesive energy", "units": {"formation energy": "eV per atom", "cohesive energy": "eV per atom"}, "notes": ["These energies are for 0 K, without zero-point motion, and without spin–orbit coupling unless their method names it.", "The starting structure is a calculated one from the Materials Project, with 14 atoms in the primitive cell.", "A method without structure_from relaxed the crystal itself. Its time sums all of its runs on this crystal, with any search of magnetic orders. A method with structure_from starts from that ground state, whose runs its time leaves out, and so does one with relaxed_again_from, which then relaxes the crystal by its own method. Runs on elements and free atoms, which many crystals share, are mostly left out too. Machines differ, so like runs' times can differ severalfold. K-points are counted before symmetry."], "calculated": {"the local density approximation": [{"method": "LDA", "program": "our DFT code", "notes": ["Its PAW files were made for PBE, and in tests two programs' LDA formation energies typically differed by 0.01 eV per atom, and by 0.02 in oxides."], "values": {"formation energy": -0.296}, "vCPU_hours": 0.021, "longest_run": "Our DFT code, LDA single point (14 atoms, 80 k-points, spin-polarised): 5 s on 4 vCPUs (AMD EPYC)"}], "GGAs": [{"method": "AM05", "program": "VASP 6.6.1", "values": {"formation energy": -0.288}}, {"method": "BLYP", "program": "our DFT code", "values": {"formation energy": -0.308}, "vCPU_hours": 0.021, "longest_run": "Our DFT code, BLYP relaxation (14 atoms, 80 k-points, 7 steps): 6 s on 4 vCPUs (AMD EPYC)"}, {"method": "PBE", "program": "VASP 6.6.1", "values": {"formation energy": -0.297}}, {"method": "PBE", "program": "our DFT code", "values": {"formation energy": -0.296}, "vCPU_hours": 0.019, "longest_run": "Our DFT code, PBE relaxation (14 atoms, 80 k-points, 6 steps): 4 s on 4 vCPUs (AMD EPYC)"}, {"method": "PBEsol", "program": "our DFT code", "values": {"formation energy": -0.291}, "vCPU_hours": 0.021, "longest_run": "Our DFT code, PBEsol single point (14 atoms, 80 k-points, spin-polarised): 5 s on 4 vCPUs (AMD EPYC)"}, {"method": "PBEsol", "program": "VASP 6.6.1", "values": {"formation energy": -0.291}}, {"method": "revPBE", "program": "our DFT code", "values": {"formation energy": -0.291}, "vCPU_hours": 0.021, "longest_run": "Our DFT code, revPBE single point (14 atoms, 80 k-points, spin-polarised): 5 s on 4 vCPUs (AMD EPYC)"}, {"method": "RPBE", "program": "our DFT code", "values": {"formation energy": -0.29}, "vCPU_hours": 0.022, "longest_run": "Our DFT code, RPBE relaxation (14 atoms, 80 k-points, 7 steps): 6 s on 4 vCPUs (AMD EPYC)"}], "GGAs with dispersion forces": [{"method": "BEEF-vdW", "program": "VASP 6.6.1", "values": {"formation energy": -0.302}}, {"method": "optB86b-vdW", "program": "VASP 6.6.1", "values": {"formation energy": -0.298}}, {"method": "optB88-vdW", "program": "VASP 6.6.1", "values": {"formation energy": -0.306}}, {"method": "PBE+D3", "program": "our DFT code", "values": {"formation energy": -0.3}, "vCPU_hours": 0.021, "longest_run": "Our DFT code, PBE+D3 relaxation (14 atoms, 80 k-points, 7 steps): 5 s on 4 vCPUs (AMD EPYC)"}, {"method": "rev-vdW-DF2", "program": "VASP 6.6.1", "values": {"formation energy": -0.297}}, {"method": "revPBE+D3", "program": "our DFT code", "values": {"formation energy": -0.299}, "vCPU_hours": 0.026, "longest_run": "Our DFT code, revPBE+D3 relaxation (14 atoms, 80 k-points, 7 steps): 5 s on 4 vCPUs (AMD EPYC)"}, {"method": "rVV10", "program": "VASP 6.6.1", "values": {"formation energy": -0.306}}, {"method": "vdW-DF-cx", "program": "VASP 6.6.1", "values": {"formation energy": -0.292}}, {"method": "vdW-DF2", "program": "VASP 6.6.1", "values": {"formation energy": -0.313}}, {"method": "vdW-DF3-opt2", "program": "VASP 6.6.1", "values": {"formation energy": -0.296}}], "meta-GGAs": [{"method": "LAK", "program": "VASP 6.6.1", "values": {"formation energy": -0.346}}, {"method": "MS2", "program": "VASP 6.6.1", "values": {"formation energy": -0.333}}, {"method": "revTPSS", "program": "VASP 6.6.1", "notes": ["In our tests this functional took one or more elements, which it isn't run on, to energies that seem too low by over 0.1 eV per atom. A compound could do the same."], "values": {"formation energy": -0.282}}, {"method": "r²SCAN", "program": "our DFT code", "values": {"formation energy": -0.326, "cohesive energy": 6.12}, "vCPU_hours": 0.048, "longest_run": "Our DFT code, r²SCAN relaxation (14 atoms, 80 k-points, 6 steps): 9 s on 4 vCPUs (AMD EPYC)"}, {"method": "r²SCAN", "program": "VASP 6.6.1", "values": {"formation energy": -0.326, "cohesive energy": 6.09}}, {"method": "r²SCAN", "program": "ABINIT 10.8.3", "values": {"formation energy": -0.328}}, {"method": "r²SCAN+D3", "program": "our DFT code", "values": {"formation energy": -0.329}, "vCPU_hours": 0.029, "longest_run": "Our DFT code, r²SCAN+D3 relaxation (14 atoms, 80 k-points, 6 steps): 6 s on 4 vCPUs (AMD EPYC)"}, {"method": "r²SCAN+D4", "program": "our DFT code", "values": {"formation energy": -0.328}, "vCPU_hours": 0.028, "longest_run": "Our DFT code, r²SCAN+D4 single point (14 atoms, 80 k-points, spin-polarised): 6 s on 4 vCPUs (AMD EPYC)"}, {"method": "r²SCAN+rVV10", "program": "our DFT code", "values": {"formation energy": -0.326, "cohesive energy": 6.23}, "vCPU_hours": 0.028, "longest_run": "Our DFT code, r²SCAN+rVV10 relaxation (14 atoms, 80 k-points, 7 steps): 6 s on 4 vCPUs (AMD EPYC)"}, {"method": "r²SCAN-L", "program": "VASP 6.6.1", "notes": ["In our tests this functional took one or more elements, which it isn't run on, to energies that seem too low by over 0.1 eV per atom. A compound could do the same."], "values": {"formation energy": -0.311}}, {"method": "SCAN", "program": "VASP 6.6.1", "values": {"formation energy": -0.329}}], "hybrid functionals": [{"method": "B3LYP", "program": "our DFT code", "values": {"formation energy": -0.336}, "vCPU_hours": 0.13, "longest_run": "Our DFT code, B3LYP relaxation (14 atoms, 50 k-points, 6 steps): 12 s on 16 vCPUs (AMD EPYC)"}, {"method": "HSE06", "program": "our DFT code", "values": {"formation energy": -0.326}, "vCPU_hours": 0.19, "longest_run": "Our DFT code, HSE06 relaxation (14 atoms, 50 k-points, 6 steps): 26 s on 16 vCPUs (Intel Xeon)"}, {"method": "HSE06", "program": "VASP 6.6.1", "values": {"formation energy": -0.327}}, {"method": "HSE06+D3", "program": "our DFT code", "values": {"formation energy": -0.331}, "vCPU_hours": 0.21, "longest_run": "Our DFT code, HSE06+D3 relaxation (14 atoms, 50 k-points, 6 steps): 32 s on 16 vCPUs (Intel Xeon)"}, {"method": "HSEsol", "program": "our DFT code", "values": {"formation energy": -0.325}, "vCPU_hours": 0.39, "longest_run": "Our DFT code, HSEsol relaxation (14 atoms, 50 k-points, 6 steps): 57 s on 16 vCPUs (Intel Xeon)"}, {"method": "PBE0", "program": "our DFT code", "values": {"formation energy": -0.328}, "vCPU_hours": 0.13, "longest_run": "Our DFT code, PBE0 relaxation (14 atoms, 50 k-points, 6 steps): 12 s on 16 vCPUs (AMD EPYC)"}, {"method": "r²SCAN0", "program": "our DFT code", "values": {"formation energy": -0.344}, "vCPU_hours": 0.17, "longest_run": "Our DFT code, r²SCAN0 relaxation (14 atoms, 50 k-points, 6 steps): 17 s on 16 vCPUs (AMD EPYC)"}, {"method": "r²SCANh", "program": "our DFT code", "values": {"formation energy": -0.333}, "vCPU_hours": 0.21, "longest_run": "Our DFT code, r²SCANh relaxation (14 atoms, 50 k-points, 5 steps): 21 s on 16 vCPUs (Intel Xeon)"}]}, "without_a_value": [{"methods": ["OFR2 in VASP"], "why": "Our set-up doesn't run it."}], "notes_on_the_results": {"notes_on_several_methods": [{"methods": "all", "note": "Its formation energy is from α-rhombohedral B (space group R-3m) and black P (space group Cmce; measured enthalpies usually start from red P or else from white P, which lies higher)."}]}}